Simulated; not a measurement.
{"material": "amorphous SiO₂/largely crystalline HfO₂ with an oxide layer of 75% Pm and 25% Mg", "family": "dipole layers between amorphous silica and largely crystalline hafnia", "design": {"dopant": "Pm", "codopant": "Mg", "share": 25}, "added_cations_1e14_per_cm2": {"Mg": 1.81, "Pm": 5.44}, "method": "Learned potentials made this structure. NEP89 quenched the two films, and PET-MAD relaxed them, and then, with every mass set to 25 u, melted the middle of the stack at 5000 K, held it at 3200 K for 4.5 ps, cooled it to 1400 K in 9 ps and then to 100 K, and relaxed it. r²SCAN in our DFT code at 500 eV (PAW, Γ point, dipole correction) then relaxed it for up to 12 steps, towards 0.12 eV/Å. Atoms tagged 0 stayed where the potentials put them, and those tagged 2 moved as one body. The undoped stacks' and crystalline oxides' values were calculated beforehand in our DFT code, with the same PAW files. A threshold shift is the vacuum step of a blank, which is the same stack with a layer of HfO₂, less this stack's. The learned potential is poor for open 4f shells, so it melted La in place of Pm, and only the DFT relaxation tells the two apart. There Pm is trivalent, with its 4f electrons held in the core, so their levels are left out of the gap.", "check_against_measurements": "This method missed its check: for six elements, differences between mean shifts were 0.32 V off, where 0.25 was allowed and predicting no change gives 0.44. That supports a large change's direction, and not its size. The other quantities are unchecked. No measured shift was compared for Pm.", "limits": "There is no silicon channel, gate metal or fixed charge, and the layer was put at the interface by hand. The potentials have no explicit long-range electrostatics. PET-MAD's energies favour large dipoles more than r²SCAN's do, so it probably exaggerates differences between layers. The slab's free faces can set its gap. The melt's height is fixed by an assumed volume for each oxide, which the added thickness mostly repeats.", "note": "This is one small glass. Its step scatters from glass to glass by 0.6 to 1.2 V, depending on the layer, so only the mean of many is a prediction. A state's shares are as our DFT code divides it among the atoms, and another division would give other shares.", "caution": "Some of these results are doubtful; see the notes after them.", "zero_of_the_shifts": "The blank only adds HfO₂ to HfO₂, which should shift nothing, yet its vacuum step lies 0.26 ± 0.05 V from that of the stack with no layer, for an unknown cause. So the zero of these shifts is unsure by about that much, and those from the blank were mostly more negative than the measured ones.", "threshold_shift_of_all_cells_V": {"mean": -0.619, "standard_error": 0.078, "cells": 128, "mean_from_the_stack_with_no_layer": -0.355}, "r2SCAN": {"vacuum_step_hafnia_less_silica_eV": -1.165, "slab_gap_eV": 4.124, "highest_filled_state_shares": {"Si": 0.02, "O": 0.95, "Hf": 0.01, "Pm": 0.02, "Mg": 0.0}, "lowest_empty_state_shares": {"Si": 0.0, "O": 0.39, "Hf": 0.61, "Pm": 0.0, "Mg": 0.0}, "threshold_shift_V": -0.435, "largest_force_left_eV_per_angstrom": 0.102, "dopants": {"Mg": {"effective_coordination_number": 4.44, "oxygen_bond_angstrom": 2.033, "share_of_its_oxygens_on_Si": 0.5, "share_of_its_oxygens_on_Hf": 0.8}, "Pm": {"effective_coordination_number": 5.57, "oxygen_bond_angstrom": 2.379, "share_of_its_oxygens_on_Si": 0.45, "share_of_its_oxygens_on_Hf": 0.62}}, "Si_O_Si_bridges": 41, "oxygens_on_one_Si": 14, "O_O_bonds": 0}, "structure_from_the_learned_potentials": {"cell_angstrom": [10.5, 10.5, 29.0], "elements": "Si Si Si Si O Si O O O O O O O O Si O Si O O O O Si Si O Si O Si Si O Si O Si O O Si O O Si Si O Si O O O Si O Si O O O O O O O O Si O O O Si O O O O O O Si O O O Si O O O O Hf Hf Hf O O Hf O Hf O Hf O O Hf O O Hf Hf O O Hf Hf O O Hf Hf O O O O Hf O O Hf O Hf O O Hf O O O O O O O Hf O O O O Hf Hf O O O O O Hf Hf O O O O O O O O Hf Hf O O Pm O Pm O Mg O Pm O Pm O Pm O Pm O Mg O O", "tags": "1011010101001010100110011001000000101001000111001101111100101101010111101222222221111221111221211111112211122121212122121112112122111222121222221111111111111111111", "positions_angstrom": [[5.062, 2.995, 12.667], [0.029, 0.477, 6.26], [6.516, 0.14, 13.096], [1.046, 1.201, 9.754], [0.359, 4.674, 5.62], [8.852, 2.358, 10.928], [9.82, 3.483, 7.643], [9.288, 2.797, 12.363], [0.684, 6.24, 7.83], [7.558, 1.356, 10.921], [0.181, 1.954, 5.608], [3.672, 9.9, 7.912], [0.036, 7.047, 10.353], [10.15, 7.222, 5.632], [4.428, 3.946, 9.639], [7.643, 7.976, 5.709], [10.404, 5.872, 9.227], [6.54, 6.491, 7.508], [8.519, 3.264, 5.34], [5.943, 10.435, 9.157], [0.382, 8.779, 12.273], [5.299, 6.483, 8.519], [2.772, 0.63, 7.31], [8.032, 0.132, 13.608], [7.1, 10.492, 10.265], [7.267, 3.893, 7.562], [9.726, 9.904, 8.781], [1.628, 3.818, 10.896], [4.418, 3.445, 8.011], [9.18, 8.419, 6.136], [9.658, 9.838, 5.46], [4.358, 3.107, 6.441], [4.987, 6.878, 5.429], [2.139, 1.494, 8.538], [2.972, 2.291, 14.98], [1.559, 10.446, 6.468], [6.743, 6.736, 12.536], [0.732, 6.16, 6.2], [6.57, 6.749, 5.919], [5.147, 7.943, 9.238], [3.713, 6.039, 6.092], [9.44, 8.628, 7.755], [3.912, 6.239, 7.696], [4.917, 3.104, 11.005], [4.556, 9.518, 9.226], [6.177, 6.291, 15.05], [8.556, 4.02, 8.517], [9.779, 0.637, 7.704], [3.836, 9.616, 10.632], [0.44, 4.5, 9.966], [2.232, 6.563, 5.699], [9.989, 1.665, 9.984], [5.35, 5.318, 9.648], [6.556, 9.731, 11.629], [8.204, 3.471, 9.956], [0.797, 7.286, 11.835], [7.074, 5.351, 5.269], [8.817, 5.601, 8.84], [1.415, 4.249, 12.419], [9.993, 3.36, 6.031], [2.34, 6.859, 11.864], [1.714, 2.165, 10.884], [3.708, 4.437, 5.744], [0.667, 10.076, 9.56], [3.584, 1.677, 6.352], [3.666, 3.021, 13.584], [7.146, 3.866, 5.937], [2.935, 4.349, 10.074], [5.708, 9.464, 13.903], [8.471, 9.717, 9.825], [6.833, 5.587, 13.714], [5.812, 2.971, 5.707], [6.397, 8.192, 18.847], [0.744, 6.566, 23.678], [7.748, 6.566, 23.671], [4.247, 10.447, 22.201], [5.996, 2.612, 23.301], [7.747, 10.449, 22.202], [5.996, 4.082, 21.908], [9.499, 6.611, 21.716], [9.496, 2.611, 23.308], [7.667, 0.346, 20.109], [7.77, 9.662, 18.427], [7.572, 9.542, 16.437], [4.557, 9.28, 18.408], [5.998, 6.61, 21.715], [9.497, 4.083, 21.917], [6.377, 8.281, 15.381], [8.364, 5.174, 14.134], [4.241, 5.217, 20.077], [9.733, 6.525, 15.275], [7.747, 5.197, 22.198], [7.743, 3.759, 23.728], [1.339, 2.297, 18.373], [0.747, 5.199, 22.204], [7.895, 4.258, 17.512], [3.273, 3.467, 16.14], [9.27, 8.379, 18.951], [1.196, 3.71, 16.88], [2.61, 1.199, 19.496], [4.726, 8.662, 16.532], [9.853, 4.216, 18.235], [2.493, 1.363, 21.718], [2.496, 9.335, 21.917], [0.505, 9.471, 18.303], [0.818, 0.186, 20.021], [4.198, 2.481, 19.052], [0.745, 10.449, 22.204], [5.998, 1.359, 21.718], [5.875, 6.347, 19.491], [2.493, 6.614, 21.72], [8.306, 2.786, 16.345], [4.247, 5.198, 22.2], [5.967, 0.291, 18.152], [4.248, 6.564, 23.674], [0.488, 9.764, 16.362], [9.496, 9.334, 21.912], [4.247, 3.757, 23.726], [4.309, 0.096, 20.115], [5.997, 9.332, 21.911], [5.969, 1.618, 19.625], [7.364, 2.938, 19.032], [7.836, 5.683, 19.855], [0.746, 1.317, 23.679], [1.084, 7.523, 18.685], [9.668, 6.359, 19.162], [2.496, 2.611, 23.304], [9.398, 0.391, 18.016], [7.745, 9.008, 23.729], [0.743, 9.009, 23.729], [3.997, 7.561, 19.236], [0.695, 5.387, 20.142], [2.45, 6.249, 19.513], [2.495, 7.862, 23.305], [4.247, 9.006, 23.728], [0.747, 3.759, 23.731], [8.406, 7.923, 14.63], [7.747, 1.316, 23.678], [5.951, 5.086, 17.901], [4.246, 1.315, 23.673], [2.497, 4.084, 21.915], [9.496, 1.362, 21.722], [5.997, 7.86, 23.301], [9.496, 7.86, 23.302], [3.512, 0.809, 15.09], [8.89, 6.213, 17.146], [8.652, 8.353, 12.426], [10.392, 6.379, 12.934], [4.527, 7.882, 11.996], [5.938, 4.264, 13.214], [4.195, 4.082, 17.866], [5.748, 1.545, 12.988], [9.618, 2.141, 19.532], [3.664, 7.578, 14.072], [2.592, 9.211, 15.332], [1.071, 7.259, 15.299], [2.397, 5.68, 14.088], [0.328, 4.725, 15.312], [9.246, 0.775, 15.58], [2.4, 5.024, 17.915], [10.015, 4.332, 13.218], [2.636, 10.089, 18.157], [1.327, 2.289, 15.282]]}, "structure_after_r2SCAN": {"cell_angstrom": [10.5, 10.5, 29.0], "elements": "Si Si Si Si O Si O O O O O O O O Si O Si O O O O Si Si O Si O Si Si O Si O Si O O Si O O Si Si O Si O O O Si O Si O O O O O O O O Si O O O Si O O O O O O Si O O O Si O O O O Hf Hf Hf O O Hf O Hf O Hf O O Hf O O Hf Hf O O Hf Hf O O Hf Hf O O O O Hf O O Hf O Hf O O Hf O O O O O O O Hf O O O O Hf Hf O O O O O Hf Hf O O O O O O O O Hf Hf O O Pm O Pm O Mg O Pm O Pm O Pm O Pm O Mg O O", "tags": "1011010101001010100110011001000000101001000111001101111100101101010111101222222221111221111221211111112211122121212122121112112122111222121222221111111111111111111", "positions_angstrom": [[5.071, 2.884, 12.454], [0.029, 0.477, 6.26], [6.496, 0.032, 12.869], [1.042, 1.186, 9.742], [0.359, 4.674, 5.62], [8.822, 2.288, 10.887], [9.82, 3.483, 7.643], [9.252, 2.601, 12.358], [0.684, 6.24, 7.83], [7.492, 1.351, 10.728], [0.181, 1.954, 5.608], [3.672, 9.9, 7.912], [-0.003, 7.124, 10.257], [10.15, 7.222, 5.632], [4.452, 3.935, 9.595], [7.643, 7.976, 5.709], [10.398, 5.887, 9.207], [6.54, 6.491, 7.508], [8.519, 3.264, 5.34], [5.955, 10.4, 8.982], [0.258, 8.806, 12.215], [5.299, 6.483, 8.519], [2.772, 0.63, 7.31], [8.047, -0.04, 13.253], [7.08, 10.464, 10.11], [7.267, 3.893, 7.562], [9.726, 9.904, 8.781], [1.639, 3.822, 10.847], [4.418, 3.445, 8.011], [9.18, 8.419, 6.136], [9.658, 9.838, 5.46], [4.358, 3.107, 6.441], [4.987, 6.878, 5.429], [2.139, 1.494, 8.538], [2.818, 2.178, 14.525], [1.559, 10.446, 6.468], [6.665, 6.664, 12.327], [0.732, 6.16, 6.2], [6.57, 6.749, 5.919], [5.135, 7.933, 9.245], [3.713, 6.039, 6.092], [9.44, 8.628, 7.755], [3.912, 6.239, 7.696], [4.994, 2.966, 10.802], [4.56, 9.519, 9.203], [6.192, 6.142, 14.85], [8.556, 4.02, 8.517], [9.779, 0.637, 7.704], [3.865, 9.649, 10.613], [0.473, 4.528, 9.92], [2.232, 6.563, 5.699], [9.973, 1.62, 9.95], [5.36, 5.318, 9.639], [6.519, 9.636, 11.406], [8.264, 3.501, 9.984], [0.734, 7.342, 11.754], [7.074, 5.351, 5.269], [8.817, 5.601, 8.84], [1.375, 4.25, 12.356], [9.993, 3.36, 6.031], [2.282, 6.923, 11.786], [1.691, 2.171, 10.856], [3.708, 4.437, 5.744], [0.679, 10.063, 9.544], [3.584, 1.677, 6.352], [3.604, 2.912, 13.2], [7.146, 3.866, 5.937], [2.986, 4.358, 10.11], [5.635, 9.371, 13.615], [8.474, 9.682, 9.796], [6.807, 5.488, 13.485], [5.812, 2.971, 5.707], [6.424, 8.025, 18.15], [0.756, 6.478, 23.109], [7.759, 6.478, 23.102], [4.259, 10.359, 21.631], [6.008, 2.524, 22.732], [7.758, 10.361, 21.633], [6.008, 3.994, 21.339], [9.51, 6.523, 21.146], [9.507, 2.524, 22.738], [7.688, 0.258, 19.552], [7.78, 9.563, 17.874], [7.55, 9.512, 15.916], [4.561, 9.178, 17.969], [6.009, 6.522, 21.146], [9.509, 3.995, 21.347], [6.309, 8.145, 15.056], [8.331, 5.064, 13.894], [4.237, 5.092, 19.499], [9.762, 6.534, 14.867], [7.759, 5.109, 21.628], [7.754, 3.672, 23.159], [1.279, 2.212, 17.951], [0.759, 5.111, 21.634], [7.95, 4.134, 16.933], [3.168, 3.329, 15.682], [9.284, 8.292, 18.435], [1.117, 3.627, 16.474], [2.604, 1.106, 18.959], [4.621, 8.608, 16.104], [9.842, 4.077, 17.776], [2.505, 1.275, 21.149], [2.507, 9.247, 21.348], [0.504, 9.381, 17.779], [0.805, 0.085, 19.481], [4.195, 2.361, 18.494], [0.756, 10.362, 21.634], [6.01, 1.272, 21.148], [5.89, 6.214, 18.922], [2.504, 6.526, 21.15], [8.481, 2.659, 15.822], [4.258, 5.11, 21.63], [5.968, 0.174, 17.641], [4.26, 6.476, 23.104], [0.514, 9.681, 15.84], [9.507, 9.246, 21.342], [4.259, 3.669, 23.157], [4.313, 0.022, 19.581], [6.009, 9.244, 21.342], [5.986, 1.536, 19.062], [7.41, 2.794, 18.444], [7.829, 5.571, 19.369], [0.758, 1.229, 23.109], [1.113, 7.459, 18.158], [9.652, 6.276, 18.695], [2.508, 2.523, 22.734], [9.402, 0.299, 17.456], [7.757, 8.92, 23.159], [0.755, 8.921, 23.16], [4.05, 7.474, 18.828], [0.724, 5.304, 19.589], [2.458, 6.186, 18.965], [2.507, 7.774, 22.736], [4.259, 8.918, 23.158], [0.758, 3.672, 23.162], [8.339, 7.818, 14.28], [7.758, 1.229, 23.108], [5.975, 4.916, 17.392], [4.257, 1.227, 23.103], [2.508, 3.996, 21.345], [9.508, 1.275, 21.152], [6.008, 7.772, 22.732], [9.507, 7.773, 22.732], [3.305, 0.678, 14.576], [8.903, 6.118, 16.724], [8.548, 8.256, 12.136], [10.264, 6.368, 12.715], [4.533, 7.822, 11.832], [5.906, 4.169, 13.008], [4.171, 3.984, 17.362], [5.782, 1.464, 12.836], [9.583, 1.97, 18.959], [3.819, 7.409, 13.861], [2.624, 9.09, 14.982], [1.142, 7.212, 14.927], [2.41, 5.651, 13.888], [0.325, 4.725, 14.974], [9.35, 0.673, 15.064], [2.394, 4.976, 17.358], [10.003, 4.173, 13.139], [2.637, 9.993, 17.631], [1.171, 2.215, 14.845]]}, "notes_on_the_results": {"known_limit": "Where our DFT code holds a lanthanide's 4f shell in the core, it uses pslibrary's PAW files with an added f projector. That projector was set by agreement with VASP, so a repeat in VASP isn't wholly independent. "}, "run_times": ["melt and quench of 2 cells with the learned potential PET-MAD, 64 runs (163 atoms): 2,687 to 6,973 s each on 4 vCPUs (AMD EPYC, Intel Xeon).", "r²SCAN relaxation in our DFT code, 128 runs (163 atoms): 160 to 1,145 s each on 16 vCPUs (AMD EPYC, Intel Xeon).", "HSE06 single point in our DFT code, 4 runs (163 atoms): 549 to 961 s each on 16 vCPUs (AMD EPYC, Intel Xeon)."]}